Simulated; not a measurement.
{"formula": "Gd2Be2GeO7", "space_group": "P-42_1m", "property": "Mössbauer parameters", "of": {"nucleus": "155Gd"}, "method": {"name": "r²SCAN", "program": "dft", "known_error": "In our tests its isomer shifts missed 17 measured ones by 0.02 mm/s on average, of a range of 0.7."}, "notes": ["The parameters are for atoms at rest. Velocities are for the γ ray of 86.5 keV. The coupling is eQVzz, for the ground level's tabulated quadrupole moment Q of +1270 mb (Stone, IAEA, INDC(NDS)-0833, 2021).", "The isomer shift is against a source in SmPd₃, from the density at the nucleus by a straight line that is fitted to the measured shifts of 17 sites. Thirteen of those sites are in closely related silicides, and none is in an oxide. In our tests on three metals, Vzz was 0.4 to 1.6 times the measured one.", "Spin–orbit coupling is left out, which can move the gradients at and beside Gd. In our tests it moved some heavy elements' by next to nothing, and Bi's in Bi₂Se₃ by over half.", "The gradients are those of the magnetic state, whose order, uneven filling of the orbitals or slight distortion can give a site a gradient or an asymmetry that the structure's symmetry forbids.", "The remaining notes are on the crystal's structure and ground state.", "The gap in r²SCAN is typically 20 to 30% too narrow, by our tests.", "r²SCAN can choose the wrong magnetic order, or give one to a crystal that really has none."], "caution": "The crystal's structure or ground state is in some doubt; see the notes after the results.", "values": {"sites": {"Gd": {"isomer_shift_mm_per_s": 0.57, "quadrupole_coupling_mm_per_s": -10.28, "Vzz_1e21_V_per_m2": -23.4, "asymmetry": 0.01, "Vzz_axis": "at 27° to its shortest bond (to O)"}}}, "structure": {"cell": {"a": 7.464, "c": 4.826}, "sites": [["Gd", "4e", 0.1588, 0.6588, 0.4957], ["Be", "4e", 0.3653, 0.8653, 0.0451], ["Ge", "2a", 0, 0, 0], ["O", "2c", 0, 0.5, 0.8203], ["O", "4e", 0.3577, 0.8577, 0.7181], ["O", "8f", 0.08, 0.1719, 0.7889]], "relaxed_in": "r²SCAN", "starting_structure": "a measured one from the Crystallography Open Database"}, "ground_state": {"method": "r²SCAN", "program": "dft", "energy_above_hull_meV_per_atom": 0, "magnetic_order": "antiferromagnetic", "kind_of_order_is_decided_in_this_method": false}, "notes_on_the_results": {"notes": ["No hyperfine field is given, since in our tests at Eu and Gd its contact part was 3 to 8 times the whole measured field.", "The remaining notes are on the crystal's structure and ground state.", "The magnetic order is undecided, since the lowest states are too close to rank with confidence."]}, "run_times": {"this_property": ["r²SCAN single point with electric field gradients (24 atoms, 144 k-points, spin-polarised): 66 s on 16 vCPUs (AMD EPYC)."]}}